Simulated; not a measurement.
{"formula": "Ge3Sb2O9", "space_group": "P6_3/m", "property": "phonon spectrum", "method": {"name": "harmonic phonons by finite displacements in r²SCAN+rVV10", "program": "The DFT code for the forces and phonopy 4.13 for the interpolation, with our own scripts for the force constants and sums", "known_error": "In our tests of r²SCAN on insulators without moments, the highest optical frequency at Γ, without any longitudinal shift, was typically 1.3% from the measured one (91 crystals) and the entropy at 298 K 1.2% (62), with nine in ten within about 6 and 4%, but one soft polar mode was 30% too low."}, "notes": ["The force constants are from frozen waves at 4 distinct wavevectors, on a superlattice that is at least 14 Å across.", "The LO–TO splitting is from Born charges and ε∞ found by perturbation theory with r²SCAN.", "The optical frequencies at Γ are without the shift of the longitudinal modes.", "The sums over the modes are given whether or not the crystal survives to each temperature, and leave out anharmonicity and thermal expansion.", "An instability between the calculated wavevectors could be missed, as could a weak one to a uniform strain.", "The Debye temperature is that of a Debye spectrum with the same mean frequency, and can lie far from the usual one, which rests on the sound waves.", "The dispersion's lines are in the reciprocal axes of the conventional cell, and run from Γ up to the wave that doubles the primitive cell. A point with * is interpolated, which is least sure for the lowest branches, and can make a real mode imaginary. At ζ = 0 the longitudinal modes have their shift for that direction.", "The values leave out spin–orbit coupling.", "The remaining notes are on the crystal's structure and ground state.", "The gap in r²SCAN+rVV10 is typically 20 to 30% too narrow, by our tests."], "caution": "Some of these results are doubtful; see the notes after them.", "values": {"has_imaginary_modes": null, "highest_frequency_cm-1": 928, "optical_frequencies_at_gamma_cm-1": [66, 66, 69, 69, 69, 69, 76, 96, 96, 102, 102, 112, 123, 125, 130, 148, 148, 149, 149, 159, 159, 173, 173, 182, 189, 209, 209, 215, 215, 227, 227, 240, 245, 256, 256, 268, 268, 276, 276, 282, 282, 296, 316, 374, 374, 374, 375, 401, 401, 402, 402, 416, 423, 423, 441, 441, 443, 514, 514, 536, 536, 541, 541, 776, 776, 779, 779, 794, 794, 800, 800, 832, 835, 835, 881, 890, 906, 908, 908, 909, 909], "highest_longitudinal_frequency_at_gamma_cm-1": 928, "frequencies_at_zone_boundary_cm-1": {"M": [7, 17, 51, 57, 58, 60, 61, 69, 71, 90, 98, 98, 98, 105, 107, 109, 126, 132, 142, 142, 143, 157, 167, 175, 176, 177, 182, 182, 186, 193, 215, 220, 220, 229, 230, 246, 262, 267, 275, 276, 289, 289, 298, 308, 309, 312, 339, 343, 386, 398, 404, 411, 412, 413, 416, 420, 427, 430, 435, 442, 516, 516, 535, 536, 545, 559, 776, 783, 784, 785, 789, 799, 829, 831, 833, 843, 849, 867, 878, 882, 910, 914, 920, 928], "L": [24, 24, 59, 59, 63, 63, 70, 70, 82, 82, 86, 86, 104, 104, 105, 105, 133, 133, 139, 139, 151, 151, 169, 169, 177, 177, 183, 183, 190, 190, 215, 215, 230, 230, 236, 236, 265, 265, 274, 274, 284, 284, 305, 305, 311, 311, 343, 343, 389, 389, 406, 406, 413, 413, 426, 426, 428, 428, 437, 437, 516, 516, 538, 538, 547, 547, 780, 780, 786, 786, 791, 791, 829, 829, 833, 833, 861, 861, 883, 883, 912, 912, 925, 925], "A": [38, 38, 38, 38, 55, 55, 74, 74, 74, 74, 99, 99, 99, 99, 116, 116, 130, 130, 149, 149, 149, 149, 166, 166, 166, 166, 187, 187, 212, 212, 212, 212, 219, 219, 258, 258, 258, 258, 267, 267, 282, 282, 282, 282, 314, 314, 374, 374, 383, 383, 383, 383, 417, 417, 417, 417, 422, 422, 455, 455, 514, 514, 539, 539, 539, 539, 778, 778, 778, 778, 797, 797, 797, 797, 835, 835, 883, 883, 909, 909, 909, 909, 920, 920]}, "dispersion_cm-1": {"(ζ, 0, 0)": {"ζ = 0": [0, 0, 0, 66, 66, 69, 69, 69, 69, 76, 96, 96, 102, 102, 112, 123, 125, 130, 148, 148, 149, 156, 159, 159, 173, 173, 182, 189, 209, 215, 215, 223, 227, 227, 240, 245, 256, 256, 268, 276, 276, 282, 282, 293, 296, 316, 374, 374, 375, 401, 401, 402, 402, 406, 416, 423, 423, 441, 441, 443, 514, 514, 536, 541, 541, 565, 776, 776, 779, 794, 794, 800, 800, 832, 835, 835, 862, 881, 890, 906, 908, 909, 909, 927], "ζ = 1/4*": [23, 39, 44, 52, 57, 59, 65, 72, 73, 76, 83, 92, 98, 102, 117, 122, 130, 136, 138, 145, 152, 154, 167, 168, 175, 176, 177, 180, 192, 200, 215, 222, 230, 231, 237, 243, 258, 271, 274, 275, 281, 287, 287, 296, 297, 314, 358, 360, 382, 399, 402, 405, 406, 409, 416, 426, 428, 433, 439, 441, 515, 515, 536, 539, 543, 562, 776, 779, 779, 790, 795, 799, 805, 834, 835, 839, 857, 880, 880, 891, 910, 911, 918, 927], "ζ = 1/2": [7, 17, 51, 57, 58, 60, 61, 69, 71, 90, 98, 98, 98, 105, 107, 109, 126, 132, 142, 142, 143, 157, 167, 175, 176, 177, 182, 182, 186, 193, 215, 220, 220, 229, 230, 246, 262, 267, 275, 276, 289, 289, 298, 308, 309, 312, 339, 343, 386, 398, 404, 411, 412, 413, 416, 420, 427, 430, 435, 442, 516, 516, 535, 536, 545, 559, 776, 783, 784, 785, 789, 799, 829, 831, 833, 843, 849, 867, 878, 882, 910, 914, 920, 928]}, "(ζ, ζ, 0)": {"ζ = 0": [0, 0, 0, 66, 66, 69, 69, 69, 69, 76, 96, 96, 102, 102, 112, 123, 125, 130, 148, 148, 149, 156, 159, 159, 173, 173, 182, 189, 209, 215, 215, 223, 227, 227, 240, 245, 256, 256, 268, 276, 276, 282, 282, 293, 296, 316, 374, 374, 375, 401, 401, 402, 402, 406, 416, 423, 423, 441, 441, 443, 514, 514, 536, 541, 541, 565, 776, 776, 779, 794, 794, 800, 800, 832, 835, 835, 862, 881, 890, 906, 908, 909, 909, 927], "ζ = 1/3*": [36, 37, 37, 38, 58, 58, 63, 80, 87, 87, 94, 94, 94, 94, 101, 104, 137, 137, 144, 144, 145, 162, 164, 164, 172, 180, 181, 181, 189, 189, 216, 216, 224, 224, 229, 262, 262, 267, 267, 279, 287, 287, 292, 314, 322, 322, 328, 330, 395, 400, 403, 403, 416, 416, 417, 418, 418, 434, 434, 443, 515, 518, 535, 535, 552, 552, 777, 784, 784, 786, 786, 799, 830, 833, 844, 844, 858, 858, 862, 881, 916, 916, 922, 922], "ζ = 1/2": [7, 17, 51, 57, 58, 60, 61, 69, 71, 90, 98, 98, 98, 105, 107, 109, 126, 132, 142, 142, 143, 157, 167, 175, 176, 177, 182, 182, 186, 193, 215, 220, 220, 229, 230, 246, 262, 267, 275, 276, 289, 289, 298, 308, 309, 312, 339, 343, 386, 398, 404, 411, 412, 413, 416, 420, 427, 430, 435, 442, 516, 516, 535, 536, 545, 559, 776, 783, 784, 785, 789, 799, 829, 831, 833, 843, 849, 867, 878, 882, 910, 914, 920, 928]}, "(0, 0, ζ)": {"ζ = 0": [0, 0, 0, 66, 66, 69, 69, 69, 69, 76, 96, 96, 102, 102, 115, 123, 125, 130, 148, 148, 149, 149, 159, 159, 173, 173, 182, 189, 209, 209, 215, 215, 227, 227, 245, 256, 256, 268, 268, 276, 276, 276, 282, 282, 311, 316, 374, 374, 374, 375, 401, 401, 402, 402, 416, 423, 423, 441, 441, 457, 514, 514, 536, 536, 541, 541, 776, 776, 779, 779, 794, 794, 800, 800, 835, 835, 881, 890, 906, 908, 908, 909, 909, 928], "ζ = 1/4*": [19, 19, 30, 55, 55, 70, 71, 71, 73, 73, 97, 97, 101, 101, 114, 121, 127, 130, 148, 148, 149, 149, 161, 161, 171, 171, 184, 189, 210, 210, 214, 214, 221, 224, 254, 256, 256, 263, 263, 274, 280, 280, 282, 282, 312, 316, 374, 375, 376, 376, 392, 392, 410, 410, 418, 421, 421, 431, 450, 457, 514, 514, 537, 537, 541, 541, 777, 777, 779, 779, 795, 795, 799, 799, 835, 835, 881, 886, 908, 908, 909, 909, 911, 926], "ζ = 1/2": [38, 38, 38, 38, 55, 55, 74, 74, 74, 74, 99, 99, 99, 99, 116, 116, 130, 130, 149, 149, 149, 149, 166, 166, 166, 166, 187, 187, 212, 212, 212, 212, 219, 219, 258, 258, 258, 258, 267, 267, 282, 282, 282, 282, 314, 314, 374, 374, 383, 383, 383, 383, 417, 417, 417, 417, 422, 422, 455, 455, 514, 514, 539, 539, 539, 539, 778, 778, 778, 778, 797, 797, 797, 797, 835, 835, 883, 883, 909, 909, 909, 909, 920, 920]}}, "density_of_states": {"bin_width_cm-1": 50, "percent_of_modes": [3, 13, 9, 11, 7, 9, 4, 4, 11, 0, 6, 1, 0, 0, 0, 7, 5, 5, 5]}, "mean_frequency_cm-1": 378, "mean_frequency_by_element_cm-1": {"Ge": 300, "Sb": 163, "O": 453}, "debye_temperature_of_the_mean_frequency_K": 726, "widest_gap_cm-1": 211, "branch_groups": [{"branches": 60, "range_cm-1": [0, 457], "kinetic_energy_percent": {"O": 56, "Ge": 24, "Sb": 20}}, {"branches": 2, "range_cm-1": [514, 518], "kinetic_energy_percent": {"O": 89, "Ge": 10}}, {"branches": 4, "range_cm-1": [534, 565], "kinetic_energy_percent": {"O": 61, "Ge": 38}}, {"branches": 18, "range_cm-1": [776, 928], "kinetic_energy_percent": {"O": 90}}], "zero_point_energy_meV_per_atom": 70.4, "vibrational_free_energy_meV_per_atom": {"50 K": 70, "100 K": 67, "200 K": 55, "298 K": 36, "600 K": -58, "1000 K": -238}, "vibrational_entropy_J_per_K_mol_atoms": {"50 K": 2.7, "100 K": 7.2, "200 K": 15.6, "298 K": 22.3, "600 K": 36.8, "1000 K": 48.8}, "isochoric_heat_capacity_J_per_K_mol_atoms": {"50 K": 4.3, "100 K": 9.1, "200 K": 15.1, "298 K": 18.5, "600 K": 22.7, "1000 K": 24.0}, "isochoric_specific_heat_at_298_K_J_per_g_K": 0.427, "mean_on_site_force_constant_N_per_m": {"Ge": 594, "Sb": 305, "O": 271}, "rms_displacement_along_one_axis_at_298_K_Å": null, "rms_displacement_along_one_axis_at_0_K_Å": null, "rms_displacement_by_axis_at_298_K_Å": null}, "structure": {"cell": {"a": 7.061, "c": 9.54}, "sites": [["Ge", "6h", 0.0815, 0.29, 0.25], ["Sb", "4f", "1/3", "2/3", 0.5184], ["O", "6h", 0.2649, 0.1917, 0.25], ["O", "12i", 0.0976, 0.433, 0.0985]], "relaxed_in": "r²SCAN+rVV10", "starting_structure": "a measured one from the Crystallography Open Database"}, "ground_state": {"method": "r²SCAN+rVV10", "program": "dft", "energy_above_hull_meV_per_atom": 54, "magnetic_order": "none"}, "notes_on_the_results": {"notes": ["The mode of 7 cm⁻¹ at M is within the calculation's noise of zero, and so might be imaginary.", "The zone's boundary is listed only where a wave doubles the cell. The softest mode there has 78% of its kinetic energy on O and 17% on Sb. O moves furthest.", "A mode at Γ or on the zone's boundary is too soft, beside the calculation's noise, to be sure of its frequency or that it's real, so the displacements are unsettled and may be far off, and the sums at 50 to 200 K are less sure than the rest."]}, "run_times": {"this_property": ["r²SCAN+rVV10 single point (28 atoms, 48 k-points): 19 s on 4 vCPUs (AMD EPYC).", "r²SCAN+rVV10 single point, 69 runs: from 14 s (28 atoms, 48 k-points) to 49 s (56 atoms, 24 k-points) on 16 vCPUs (AMD EPYC), summing to 36 min.", "r²SCAN DFPT permittivity and Born charges with their ground state (28 atoms, 48 k-points, further k-points of its own for the field's response): 24 s on 16 vCPUs (AMD EPYC).", "phonopy, phonon spectrum and thermal properties from given force constants (28 atoms): 9 s on 4 vCPUs (AMD EPYC).", "phonopy, phonon density of states from given force constants (28 atoms): 5 s on 4 vCPUs (AMD EPYC).", "phonopy, phonon dispersion from given force constants (28 atoms): 2 s on 4 vCPUs (AMD EPYC).", "Together these used 9.8 vCPU-hours."]}}